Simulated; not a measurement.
{"material": "amorphous N₂₈Ti₂₈Mg₂₃Cu₂₁", "nominal_atomic_percent": {"Cu": 21.0, "Mg": 23.0, "N": 28.0, "Ti": 28.0}, "how_its_cells_were_made": "The learned potential PET-MAD-S 1.6 cooled 6 melts of about 100 atoms (starting temperature 2800 to 3100 K) at 61 to 570 K/ps, with its pressure corrected to DFT's, to 45% of their starting temperature, and then to 300 K in a few ps. VASP, in r²SCAN at one k-point, without spin, then relaxed each glass's atoms and volume at 0 K. Springs keep nitrogen atoms from pairing while a cell is hot, so a real melt might lose that nitrogen as gas. So fast a quench leaves more disorder than a real glass has, and the composition may really crystallise or unmix.", "caution": "Some of these results are doubtful; see the notes after them.", "cell": "Number 1 of 6. One cell's values scatter about the glass's.", "atoms_in_the_cell": {"Cu": 21, "Mg": 23, "N": 27, "Ti": 28}, "structure": {"method": "A learned potential's quench, relaxed in r²SCAN by VASP.", "cubic_cell_side_angstrom": 11.076, "positions_angstrom": {"Cu": [[8.15, 4.98, 10.33], [10.45, 8.64, 1.18], [1.06, 9.89, 7.66], [8.4, 0.63, 9.27], [3.26, 9.28, 0.88], [7.78, 8.68, 6.39], [0.13, 0.47, 9.14], [5.6, 8.91, 5.02], [9.36, 1.57, 7.18], [9.62, 10.15, 7.65], [4.28, 8.77, 3.1], [9.09, 10.52, 5.35], [2.98, 10.82, 2.72], [8.27, 9.36, 0.86], [5.33, 9.92, 7.14], [8.74, 7.49, 10.28], [7.81, 2.44, 10.78], [1.06, 10.59, 1.29], [5.4, 10.74, 2.11], [6.98, 0.14, 0.3], [9.78, 9.71, 10.03]], "Mg": [[9.96, 2.82, 9.38], [0.87, 0.57, 5.79], [4.32, 8.7, 9.28], [2.84, 9.42, 5.28], [7.61, 9.15, 3.45], [7.08, 0.58, 6.52], [1.49, 8.45, 2.75], [5.9, 8.57, 0.7], [5.69, 0.72, 9.25], [2.6, 0.7, 10.58], [1.61, 2.42, 8.11], [2.33, 7.63, 7.57], [4.8, 3.79, 4.11], [10.9, 8.75, 5.66], [5.5, 7.29, 6.88], [7.37, 9.2, 8.96], [1.29, 9.08, 10.23], [10.3, 10.37, 3.11], [0.17, 6.36, 0.38], [9.85, 0.68, 0.53], [7.38, 1.66, 2.43], [4.7, 0.47, 4.65], [3.09, 6.51, 4.73]], "N": [[10.22, 6.03, 7.65], [6.32, 5.99, 1.65], [5.21, 4.02, 8.21], [9.89, 5.57, 5.02], [6.55, 4.91, 4.52], [3.7, 3.83, 5.93], [5.85, 2.08, 5.32], [7.88, 4.61, 6.86], [3.71, 1.54, 8.72], [9.64, 5.37, 2.16], [1.12, 7.03, 9.53], [1.07, 4.21, 6.92], [10.82, 4.41, 10.48], [4.02, 5.63, 3.17], [7.97, 7.0, 3.51], [2.39, 4.19, 9.26], [4.11, 7.73, 11.07], [0.44, 2.2, 4.45], [2.27, 5.52, 0.86], [4.06, 6.64, 8.37], [4.67, 4.99, 10.79], [0.57, 3.45, 1.93], [1.4, 5.11, 4.27], [3.17, 2.49, 0.38], [8.65, 3.03, 3.66], [3.03, 2.84, 3.26], [5.83, 3.13, 2.22]], "Ti": [[7.17, 3.46, 8.29], [8.27, 6.18, 8.11], [8.15, 6.72, 1.48], [4.05, 3.27, 9.79], [1.33, 1.88, 2.77], [10.64, 7.7, 8.5], [3.3, 4.88, 7.53], [9.89, 3.81, 0.98], [0.6, 5.92, 5.89], [4.75, 2.48, 6.88], [5.88, 6.54, 3.5], [7.69, 4.59, 2.85], [1.59, 3.76, 0.09], [9.88, 4.24, 6.66], [9.66, 1.77, 4.68], [4.24, 6.25, 1.23], [2.89, 6.06, 10.09], [3.28, 0.04, 7.68], [6.2, 4.2, 0.7], [8.0, 6.07, 5.34], [10.58, 4.12, 3.64], [2.35, 4.63, 2.65], [1.92, 3.44, 5.3], [0.63, 5.13, 8.78], [5.58, 5.68, 9.2], [9.95, 6.85, 3.48], [4.22, 2.04, 1.89], [7.33, 3.28, 5.35]]}}, "density": {"method": "The volume that VASP's r²SCAN gave after the learned potential's quench.", "known_error": "Against 31 measured amorphous metals it was 3% high on average, and its root-mean-square error in a change was 9%.", "g_per_cm3": 4.41}, "resistivity": {"method": "Calculated by the Kubo–Greenwood formula, in r²SCAN without spin, by our plane-wave PAW DFT code, at 500 eV on a shifted 3×3×3 mesh. The formula's delta function is broadened to a half-width of 0.1 eV at 1/e of its height. The conductivity is averaged over the axes. The structure is VASP's relaxed one, with no thermal motion, so the temperature enters only by the Fermi function. Spin–orbit coupling, localisation beyond the cell, and a real sample's impurities, voids and surfaces are left out.", "known_error": "It narrowly missed our bar on 93 measured amorphous metals with under 40% of Mn, Fe and Co. It was about 10% low on average, and the root-mean-square error of the logarithm was 26% (32% among films), against 53% for one constant. By a split made afterwards, the 71 that are based on transition metals give 21% against 28%, with 83% of clearly different pairs in the right order, where our bar is 85%. All ten that measure over 300 µΩ cm came out at 0.4 to 0.7 of that. Only one of the 93 held nitrogen, and none was a boride or phosphide of an early transition metal.", "cautions": ["Some of these results are doubtful; see the notes after them."], "at_300_k_microohm_cm": 240.0, "at_other_broadenings_microohm_cm": {"0.05 eV": 252.0, "0.2 eV": 228.0, "0.4 eV": 209.0}, "notes_on_the_results": {"cautions": ["In this cell, the program found no broadening at which the conductivity is level at 300 K.", "The ten checked alloys that were calculated at over 200 µΩ cm came out at 0.5 to 1.4 of their measured values, and mostly too low."]}}, "density_of_states": {"method": "Our sums over the same levels, in r²SCAN without spin, by our plane-wave PAW DFT code, each broadened by exp(−x²/s²) with s = 0.15 eV, and counting both spins.", "known_error": "It wasn't checked against measurements. A measured Sommerfeld coefficient is larger than the bare one, by the electrons' coupling to vibrations and spins.", "at_the_fermi_level_per_ev_and_atom": 0.41}, "notes_on_the_results": {"caution": ["Some or all of this alloy's cells have partly unmixed, into domains about as wide as a cell. So the values can depend on the cell's size, and needn't be a uniform glass's."]}, "run_times": ["r²SCAN ground state and Kubo–Greenwood sums in our DFT code (99 atoms): 171 s on 16 vCPUs (AMD EPYC)."]}